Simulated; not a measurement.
{"formula": "Hf2BiP", "space_group": "R3m", "property": "Bader charges", "method": {"name": "r²SCAN, with Bader's analysis of the density", "program": "our DFT code", "known_error": "In our tests on over 100 crystals, our DFT code's and VASP's mean charges of an element differed by 0.01 e in the median, and by about 0.3 e at most, in perchlorates, where our DFT code's match a calculation with all the electrons."}, "notes": ["Sites are numbered by element in the order of the structure's list, and are given only where an element's atoms differ by 0.05 e or more.", "A Bader charge is not an oxidation state: in a salt it's usually smaller, and in an alloy it also counts how the atoms share the space.", "Our own script averages the atoms' charges, and gives any maximum of the density on a bond between two like atoms of a non-metal or metalloid to those atoms.", "Electrons between the atoms, as in an electride, count as an atom's unless the density has a maximum there.", "The values leave out spin–orbit coupling."], "caution": "The crystal's structure or ground state is in some doubt; see the notes after the results.", "structure": {"cell": {"a": 3.804, "c": 20.387}, "sites": [["Hf", "3a", 0, 0, 0], ["Hf", "3a", 0, 0, 0.2021], ["Bi", "3a", 0, 0, 0.4338], ["P", "3a", 0, 0, 0.6027]], "relaxed_in": "r²SCAN", "starting_structure": "a calculated one from the Alexandria database"}, "values": {"mean_charges_e": {"Hf": 1.57, "Bi": -1.14, "P": -2.01}, "charges_of_unlike_sites_e": {"Hf1": 1.62, "Hf2": 1.53}, "mean_basin_volumes_Å3": {"Hf": 15.1, "Bi": 31.8, "P": 23.2}}, "ground_state": {"method": "r²SCAN", "program": "our DFT code", "energy_above_hull_meV_per_atom": 50, "magnetic_order": "none"}, "notes_on_the_results": {"notes": ["The remaining notes are on the crystal's structure and ground state.", "The crystal lies 50 meV per atom above another structure of this formula, one built by analogy with a form of Hf₂SbP, in space group P6_3/mmc."]}, "run_times": {"this_property": ["Our DFT code, r²SCAN single point with Bader charges (4 atoms, 2,916 k-points): 55 s on 4 vCPUs (Intel Xeon)."]}}